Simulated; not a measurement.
{"formula": "Cr2CoB2", "space_group": "Cmmm", "property": "Bader charges", "method": {"name": "r²SCAN, with Bader's analysis of the density", "program": "our DFT code", "known_error": "In our tests on over 100 crystals, our DFT code's and VASP's mean charges of an element differed by 0.01 e in the median, and by about 0.3 e at most, in perchlorates, where our DFT code's match a calculation with all the electrons."}, "notes": ["A Bader charge is not an oxidation state: in a salt it's usually smaller, and in an alloy it also counts how the atoms share the space.", "Our own script averages the atoms' charges, and gives any maximum of the density on a bond between two like atoms of a non-metal or metalloid to those atoms.", "Electrons between the atoms, as in an electride, count as an atom's unless the density has a maximum there.", "The remaining notes are on the crystal's structure and ground state.", "r²SCAN puts the magnetic metals Cr, Fe and Co too low in energy beside many of their compounds, so one that has been made can seem unstable, most of all where that element is among its competing phases.", "r²SCAN can give a metal moments that are too large, or that the real one lacks, and can choose the wrong order."], "structure": {"cell": {"a": 2.92, "b": 10.54, "c": 2.939}, "sites": [["Cr", "4i", 0, 0.1408, 0], ["Co", "2c", 0.5, 0, 0.5], ["B", "4j", 0, 0.2963, 0.5]], "relaxed_in": "r²SCAN", "starting_structure": "a calculated one from the Open Quantum Materials Database"}, "values": {"mean_charges_e": {"Cr": 0.88, "Co": -0.24, "B": -0.76}, "mean_basin_volumes_Å3": {"Cr": 8.9, "Co": 12.0, "B": 7.7}}, "ground_state": {"method": "r²SCAN", "program": "our DFT code", "energy_above_hull_meV_per_atom": 39, "magnetic_order": "ferromagnetic"}, "run_times": {"this_property": ["Our DFT code, r²SCAN single point with Bader charges (5 atoms, 1,944 k-points, spin-polarised): 1.8 min on 4 vCPUs (Intel Xeon)."]}}